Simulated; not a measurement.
{"formula": "Y2CoRuO6", "space_group": "P2_1/c", "property": "effective masses", "method": {"name": "r²SCAN+U without spin–orbit coupling or phonons, as the bare bands' conductivity masses, averaged over each edge's carriers at 300 K", "program": "The DFT code and BoltzTraP2 26.3.1"}, "notes": ["A carrier's mass is the harmonic mean over directions.", "The distance to the next band is the least at one k-point, among the states within 0.1 eV of the edge.", "The moments are held in their order, which a real crystal may have lost at 300 K. Another order, even of nearly the same energy, can halve or double a heavy mass.", "Values are capped at 50 mₑ. A heavier mass is only rough, and the interpolation's noise can make it far too light.", "These masses can depend strongly on the U, and with the same U two codes differed by a quarter in one of our tests. Real carriers in such a crystal may hop as small polarons, which are left out.", "Coordinates of k are in the reciprocal axes of the conventional cell.", "The remaining notes are on the crystal's structure and ground state.", "r²SCAN+U can choose the wrong magnetic order, or give one to a crystal that really has none."], "caution": "Some of these results are doubtful; see the notes after them.", "structure": {"cell": {"a": 5.257, "b": 5.765, "c": 9.191, "beta": 124.85}, "sites": [["Y", "4e", 0.2187, 0.0792, 0.7481], ["Co", "2a", 0, 0, 0], ["Ru", "2d", 0.5, 0, 0.5], ["O", "4e", 0.1284, 0.1896, 0.4423], ["O", "4e", 0.2594, 0.6954, 0.438], ["O", "4e", 0.3815, 0.0452, 0.2587]], "relaxed_in": "r²SCAN+U (U = 2.3 eV on Co)", "starting_structure": "a guess, made by putting other elements into another crystal's structure, and relaxing or resizing it with learned potentials"}, "values": {"electron_mass_mₑ": 4.5, "electron_masses_by_direction_mₑ": {"normal to the ab plane": 3.4, "along b": 4.0, "along a": 8.2}, "electron_density_of_states_mass_mₑ": 4.7, "effective_density_of_conduction_states_at_300_K_per_cm3": 2.6e+20, "conduction_bottom_at": "zone-boundary point k = (0, 0.5, 0.5)", "distance_to_the_next_conduction_band_of_its_spin_eV": 0.04, "hole_mass_mₑ": 4.6, "hole_masses_by_direction_mₑ": {"along b": 1.7, "at 6° from a": 22, "at 6° from the normal to the ab plane": "over 50"}, "hole_density_of_states_mass_mₑ": 9.9, "effective_density_of_valence_states_at_300_K_per_cm3": 7.9e+20, "valence_top_at": "zone-boundary point k = (0.5, 0.5, −0.5)", "distance_to_the_next_valence_band_of_its_spin_eV": 0.43}, "ground_state": {"method": "r²SCAN+U", "program": "dft", "energy_above_hull_meV_per_atom": 9, "magnetic_order": "antiferromagnetic"}, "notes_on_the_results": {"notes": ["Holes, whose edge lies at the zone-boundary point k = (0.5, 0.5, −0.5): 1.68 mₑ along b, 21.7 at 6° from a and 150 at 6° from the normal to the ab plane, with a harmonic mean of 4.62. Their density-of-states mass, with all bands and valleys, is 9.95 mₑ. At the edge's own wavevector, the next band of its spin lies 0.54 eV lower. Among the states within 0.1 eV of the edge, that vertical distance falls to about 0.43 eV.", "HSE06 puts the valence top at zone-boundary point k = (0.5, 0.5, 0), so the holes' masses may differ from these.", "The gap of these bands, 0.51 eV, is well under HSE06's, 1.93, but HSE06 can overstate the gaps of such compounds, so either may be the nearer.", "The real crystal may be a metal, without these band edges.", "The remaining notes are on the crystal's structure and ground state.", "The crystal has moments on Ru, which has no U, and in our tests on such compounds the gap in r²SCAN+U was typically a third of HSE06's.", "The ground state leaves out spin–orbit coupling, which is strong on Ru, and can change or remove the moments, and with them the order and any gap."], "on_the_method": {"known_error": "We have no test on magnets or on bands as narrow as its electrons' and holes', whose masses depend strongly on the functional and the U, and whose real carriers often hop as small polarons."}}, "run_times": {"this_property": ["r²SCAN+U single point with band energies, 6 runs (20 atoms, 180 k-points, spin-polarised): from 24 s (bands at 1 k-point) to 85 s (bands at 267 k-points) on 16 vCPUs (AMD EPYC), summing to 5.5 min.", "BoltzTraP2, band interpolation and Boltzmann transport (20 atoms, 8 bands, 643 irreducible k-points): 11 s on 4 vCPUs (Intel Xeon).", "Together these used 89 vCPU-minutes."]}}